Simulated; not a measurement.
{"formula": "Bi2ZnMnO6", "space_group": "R3", "property": "effective masses", "method": {"name": "r²SCAN+U without spin–orbit coupling or phonons, as the bare bands' conductivity masses, averaged over each edge's carriers at 300 K", "program": "The DFT code and BoltzTraP2 26.3.1", "known_error": "We have no test on magnets, whose masses depend strongly on the functional and the U."}, "notes": ["A carrier's mass is the harmonic mean over directions.", "The distance to the next band is the least at one k-point, among the states within 0.1 eV of the edge.", "The masses are averaged over magnetic domains.", "Spin–orbit coupling on its heavy atoms can change the masses markedly.", "The moments are held in their order, which a real crystal may have lost at 300 K. Another order, even of nearly the same energy, can halve or double a heavy mass.", "These masses can depend strongly on the U, and with the same U two codes differed by a quarter in one of our tests. Real carriers in such a crystal may hop as small polarons, which are left out.", "The remaining notes are on the crystal's structure and ground state.", "In our tests on oxides, the gap in r²SCAN with a U missed measured ones by 0.5 eV on average, and was about as often too wide as too narrow.", "r²SCAN+U can choose the wrong magnetic order, or give one to a crystal that really has none."], "values": {"electron_mass_mₑ": 0.86, "electron_masses_by_direction_mₑ": {"in the ab plane": 0.91, "along c": 0.78}, "electron_density_of_states_mass_mₑ": 1.4, "effective_density_of_conduction_states_at_300_K_per_cm3": 4.2e+19, "distance_to_the_next_conduction_band_of_its_spin_eV": 0.72, "hole_mass_mₑ": 3.0, "hole_masses_by_direction_mₑ": {"in the ab plane": 2.5, "along c": 4.7}, "hole_density_of_states_mass_mₑ": 4.2, "effective_density_of_valence_states_at_300_K_per_cm3": 2.2e+20, "distance_to_the_next_valence_band_of_its_spin_eV": 0.02}, "structure": {"cell": {"a": 5.54, "c": 13.658}, "sites": [["Bi", "3a", 0, 0, 0], ["Bi", "3a", 0, 0, 0.4968], ["Zn", "3a", 0, 0, 0.2281], ["Mn", "3a", 0, 0, 0.7156], ["O", "9b", 0.1033, 0.3334, 0.7862], ["O", "9b", 0.1132, 0.7466, 0.2917]], "relaxed_in": "r²SCAN+U (U = 1.7 eV on Mn)", "starting_structure": "a calculated one from the Alexandria database"}, "ground_state": {"method": "r²SCAN+U", "program": "dft", "energy_above_hull_meV_per_atom": 27, "magnetic_order": "antiferromagnetic"}, "notes_on_the_results": {"notes": ["The magnetic cell is twice as large as the crystal's primitive cell. That folds the bands, so the next band can be the same one, brought from another wavevector."]}, "run_times": {"this_property": ["r²SCAN+U single point with band energies, 5 runs (20 atoms, 200 k-points, spin-polarised): from 85 s (bands at 132 k-points) to 2.3 min (bands at 320 k-points) on 16 vCPUs, summing to 9.1 min.", "BoltzTraP2, band interpolation and Boltzmann transport (20 atoms, 10 bands, 664 irreducible k-points): 11 s on 4 vCPUs (Intel Xeon).", "Together these used 2.4 vCPU-hours."]}}